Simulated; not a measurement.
{"formula": "Cs3Rb3SrI8", "space_group": "R-3m", "property": "relaxed structure and formation energy", "method": {"name": "r²SCAN+rVV10", "program": "our DFT code"}, "notes": ["A learned potential took the relaxation's first steps, and DFT finished it. No distortion of lower symmetry was looked for, except any that an order of spins or orbitals brings, so the crystal may be unstable against one.", "The values with spin–orbit coupling rest on a further run, with no atom moved. All the others leave it out. In our tests on six compounds, our DFT code and VASP differed by 0.01 eV per atom on average in the coupling's effect on the formation energy.", "The hull is built from a list of measured and predicted phases of these elements, in the same method. Most of those were relaxed by a learned potential and then loosely by DFT, which in a few left the potential's cell as it was.", "A label such as I1 counts that element's sites, in the structure's order.", "The formation energy is relative to bcc Cs, bcc Rb, fcc Sr (ferromagnetic in r²SCAN+rVV10, unlike the real metal; the moments lower that metal by about 8 meV per Sr atom) and solid I₂.", "Our list of phases has no other structure of this formula, so none was compared.", "The gap of a halide in r²SCAN+rVV10 is typically 25 to 35% too narrow, by our tests.", "With spin–orbit coupling a gap in r²SCAN+rVV10 is usually too narrow, so it needn't be nearer the real one than the gap without."], "values": {"formation_energy_eV_per_atom": -1.771, "energy_above_hull_meV_per_atom": 30, "cohesive_energy_eV_per_atom": 3.0, "band_gap_eV": 4.5, "gap_is_direct": true, "least_direct_gap_eV": 4.5, "density_g_per_cm3": 3.55, "volume_Å3_per_atom": 54.83, "magnetic_order": "none", "formation_energy_with_spin_orbit_eV_per_atom": -1.756, "band_gap_with_spin_orbit_eV": 4.19, "least_direct_gap_with_spin_orbit_eV": 4.19, "dimensions_of_bonding": 3, "is_polar": false, "nearest_neighbours_Å": {"Sr–I": 3.3, "Rb–I": 3.64, "Cs–I": 3.8}, "neighbours": {"Cs": "6 I (2 at 3.80 and 4 at 3.82 Å) [CsI₆ octahedron, angles 76 to 104°]", "Rb": "6 I (2 at 3.64 and 4 at 3.66 Å) [RbI₆ octahedron, angles 79 to 101°]", "Sr": "6 I at 3.30 Å [SrI₆ octahedron]", "I1": "3 Rb at 3.64 Å and 3 Cs at 3.80 Å", "I2": "1 Sr at 3.30 Å, 2 Rb at 3.66 Å and 2 Cs at 3.82 Å"}, "lowest_mixture_of_other_formulas": [{"formula": "Rb4SrI6", "space_group": "R-3c", "share_of_atoms": 0.524, "formation_energy_eV_per_atom": -1.783, "structure_is_from": "Alexandria"}, {"formula": "CsI", "space_group": "Pm-3m", "share_of_atoms": 0.4, "formation_energy_eV_per_atom": -1.802, "structure_is_from": "the Materials Project"}, {"formula": "RbSr2I5", "space_group": "P2_1/c", "share_of_atoms": 0.076, "formation_energy_eV_per_atom": -1.914, "structure_is_from": "the Materials Project"}], "energy_above_that_mixture_meV_per_atom": 30}, "structure": {"cell": {"a": 10.373, "c": 26.476}, "sites": [["Cs", "9d", 0.5, 0, 0.5], ["Rb", "9e", 0.5, 0, 0], ["Sr", "3a", 0, 0, 0], ["I", "6c", 0, 0, 0.2552], ["I", "18h", 0.151, 0.849, 0.0711]], "relaxed_in": "r²SCAN+rVV10", "before_relaxation": {"source": "a calculated one from the Alexandria database", "space_group": "R-3m", "cell": {"a": 10.637, "c": 26.85}, "sites": [["Cs", "9d", 0.5, 0, 0.5], ["Rb", "9e", 0.5, 0, 0], ["Sr", "3a", 0, 0, 0], ["I", "6c", 0, 0, 0.2548], ["I", "18h", 0.1488, 0.8512, 0.0706]]}}, "notes_on_the_results": {"notes": ["No moments survive from a start with parallel spins.", "The band gap is direct, at Γ."], "on_the_method": {"known_error": "On compounds with a large volume per atom in our tests, it missed measured formation enthalpies by 0.06 eV per atom and volumes by 1.7% on average. Its competing phases and elements may have used any of our builds. Put on one zero, their energies agreed within 0.13 meV per atom in nine of ten, but about one magnetic run in fifty ended in another state."}}, "run_times": {"relaxation_and_ground_state": ["The learned potential PET-MAD, first guess at the structure, which DFT may not use (15 atoms): 9 s on 4 vCPUs (Intel Xeon).", "Our DFT code, r²SCAN+rVV10 single point, 2 runs (15 atoms): 14 s (2×2×2 k-mesh) and 21 s (16 k-points, spin-polarised) on 4 vCPUs.", "Our DFT code, r²SCAN+rVV10 relaxation, 2 runs (15 atoms): 12 s (16 k-points, 5 steps) and 14 s (4×4×4 k-mesh, 2 steps) on 16 vCPUs (Intel Xeon).", "Our DFT code, r²SCAN+rVV10 single point with band energies (15 atoms, 16 k-points, bands at 13 k-points): 7 s on 16 vCPUs (Intel Xeon).", "Our DFT code, r²SCAN+rVV10 single point with band energies (15 atoms, 16 k-points, bands at 3 k-points): 15 s on 4 vCPUs (Intel Xeon).", "Our DFT code, r²SCAN+rVV10+SOC single point with band energies, 2 runs (15 atoms, 2×2×2 k-mesh): 15 s (bands at 7 k-points) and 25 s (with a search for the band edges over many further k-points) on 16 vCPUs (Intel Xeon).", "Together these used 23 vCPU-minutes."]}}